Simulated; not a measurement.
{"formula": "Mg3InGa4", "space_group": "Pmma", "property": "plasma frequency and Fermi velocity", "method": {"name": "r²SCAN", "program": "The DFT code and BoltzTraP2 26.3.1", "known_error": "In our tests on 28 metals, its plasma frequencies missed the measured ones by 13% in the median and were mostly too high, most of all in the magnets Fe and FeSn, at 1.7 and 2.6 times the measured."}, "notes": ["BoltzTraP2 interpolated the bands from 5550 irreducible k-points. The sums over the Fermi surface are at 300 K, without spin–orbit coupling. The plasma frequency is Drude's, unscreened. All electrons are taken to have one mean free path λ, which isn't calculated. Correlations that make electrons heavier are left out."], "structure": {"cell": {"a": 9.845, "b": 6.156, "c": 5.133}, "sites": [["Mg", "2a", 0, 0, 0], ["Mg", "2e", 0.25, 0, 0.3663], ["Mg", "2f", 0.25, 0.5, 0.3688], ["In", "2b", 0, 0.5, 0], ["Ga", "4h", 0, 0.2375, 0.5], ["Ga", "4k", 0.25, 0.2401, 0.8535]], "relaxed_in": "r²SCAN", "starting_structure": "a calculated one from the Alexandria database"}, "values": {"plasma_frequency_eV": 7.33, "rms_fermi_velocity_1e5_m_per_s": 10.3, "resistivity_times_mean_free_path_1e-16_ohm_m2": 10.1, "lowest_plasma_frequency_eV": 6.65, "highest_plasma_frequency_eV": 7.98, "resistivity_times_mean_free_path_along_best_axis_1e-16_ohm_m2": 8.99, "resistivity_times_mean_free_path_along_worst_axis_1e-16_ohm_m2": 11.6}, "ground_state": {"method": "r²SCAN", "program": "dft", "energy_above_hull_meV_per_atom": 103, "magnetic_order": "none"}, "notes_on_the_results": {"notes": ["The plasma frequency is 7.98 eV along b, 7.30 along a and 6.65 along c, with a root mean square of 7.33. On their own k-mesh, these sums have 0.38 states per eV and atom at the Fermi level.", "The resistivity times λ is 8.99 × 10⁻¹⁶ Ω m² along b, 10.1 along a and 11.6 along c, with a harmonic mean of 10.1."]}, "run_times": {"this_property": ["r²SCAN single point with band energies, 14 runs (16 atoms, 144 k-points): from 11 s (bands at 308 k-points) to 2.0 min (bands at 1,850 k-points) on 16 vCPUs, summing to 9.7 min.", "BoltzTraP2, band interpolation and Boltzmann transport, 5 runs (16 atoms, 8 bands): from 23 s (123 irreducible k-points) to 60 s (2,002 irreducible k-points) on 4 vCPUs (AMD EPYC), summing to 2.9 min.", "BoltzTraP2, band interpolation and Boltzmann transport (16 atoms, 8 bands, 5,550 irreducible k-points): 2.0 min on 32 vCPUs (AMD EPYC).", "Together these used 3.8 vCPU-hours."]}}